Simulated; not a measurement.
{"formula": "FeCrO2Cl2", "space_group": "Pmm2", "property": "refractive index and optical absorption", "method": {"name": "r²SCAN+U+rVV10 by independent particles, moved to HSE06's gap, without excitons, local fields, phonons or spin–orbit coupling", "program": "dft", "known_error": "We have no test on magnets, and in our tests on 54 other crystals with direct gaps over 1.2 eV, it missed the refractive index measured below the gap by 3% on average."}, "notes": ["In a magnet one shift for all transitions is crude, and those within an ion's own shell, which colour many such crystals, are missing. Its magnetic order, with its orbitals, has less symmetry than the given structure, and so adds to any difference between polarisations. Domains, or warmth, would average that part out. Local fields would lower the index and the absorption most for light polarised perpendicular to its layers. In our tests on four layered semiconductors, that index less the one within the layers was 0.2 to 0.6 too high, so a large birefringence may be half the real one, and a small one many times too small or of the wrong sign.", "The onsets share the error of HSE06's gap. In our tests on 44 magnetic insulators of 3d metals, HSE06 missed the measured gap, mostly an edge of absorption, by 0.7 eV on average, and was usually too wide.", "The remaining notes are on the crystal's structure and ground state.", "In our tests on oxides, the gap in r²SCAN with a U missed measured ones by 0.5 eV on average, and was about as often too wide as too narrow.", "r²SCAN+U+rVV10 can choose the wrong magnetic order, or give one to a crystal that really has none."], "values": {"refractive_index_at_long_wavelengths": 2.07, "electronic_permittivity": 4.3, "refractive_index_at_589_nm": 2.16, "refractive_index_at_589_nm_by_polarisation": {"along a": 2.23, "along b": 2.14, "along c": 2.12}, "birefringence_at_long_wavelengths": 0.102, "birefringence_at_589_nm": 0.118, "abbe_number": null, "onset_of_direct_absorption_at_1_per_μm_eV": 3.29, "onset_above_band_gap_eV": 0.58, "onset_of_direct_absorption_at_10_per_μm_eV": 3.63, "direct_absorption_at_589_nm_per_μm": 0, "efficiency_of_an_ideal_solar_cell_0.5_μm_thick_by_direct_absorption_percent": 3.7}, "structure": {"cell": {"a": 3.242, "b": 3.84, "c": 7.769}, "sites": [["Fe", "1a", 0, 0, 0], ["Cr", "1d", 0.5, 0.5, 0.2223], ["O", "1b", 0, 0.5, 0.063], ["O", "1c", 0.5, 0, 0.165], ["Cl", "1b", 0, 0.5, 0.4379], ["Cl", "1c", 0.5, 0, 0.7775]], "relaxed_in": "r²SCAN+U+rVV10 (U = 2.5 eV on Fe and 1 eV on Cr)", "starting_structure": "a calculated one from the Open Quantum Materials Database"}, "ground_state": {"method": "r²SCAN+U+rVV10", "program": "dft", "energy_above_hull_meV_per_atom": 28, "magnetic_order": "ferrimagnetic"}, "notes_on_the_results": {"notes": ["Every transition is moved up by 1.06 eV, which makes the least direct gap 2.74 eV, as in HSE06. The band gap in HSE06 is 2.71 eV, and without a phonon or the flip of a spin nothing is absorbed between the two.", "The transition across r²SCAN+U+rVV10's least direct gap is weak: its Kane energy 2|p|²/m is 0.04 eV, as a mean over polarisations (0.00 along a, 0.12 along b and 0.00 along c). The first transition at that point whose mean Kane energy is 1 eV or more lies 2.80 eV higher.", "Direct absorption that is under 1 per μm, but can still matter in a thick piece, begins at the least direct gap of 2.74 eV.", "The polarisations' onsets lie close together: their spread, from where one reaches 1 per μm to where all do, is 0.07 eV.", "Up to 10 eV, the mean ε₂, smoothed by 0.1 eV, has a peak of 4.5 at 6.4 eV.", "The mean index rises by 0.0791 from 656 to 486 nm, for an Abbe number of 14.7, which doesn't count, since the crystal absorbs at or near those wavelengths.", "Sunlight (AM1.5G) offers 3.9 mA/cm² above the band gap of 2.71 eV, of which a film 500 nm thick on a mirror, with no reflection at its front, absorbs 1.7. With only the radiative loss of a perfect absorber with that gap, a film's efficiency would be 3.7%."]}, "run_times": {"this_property": ["HSE06 single point (12 atoms, 32 k-points, spin-polarised): 41 s on 16 vCPUs (Intel Xeon).", "r²SCAN+U+rVV10 single point with independent-particle optics (12 atoms, 192 k-points, 96-point k-mesh for the optics, 120 bands, k·p interpolation between the k-points, spin-polarised): 50 s on 16 vCPUs (AMD EPYC).", "r²SCAN+U+rVV10 single point with independent-particle optics (12 atoms, 192 k-points, 1 k-point for the optics, 39 empty bands, spin-polarised): 51 s on 16 vCPUs (Intel Xeon).", "Together these used 38 vCPU-minutes."]}}